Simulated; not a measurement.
{"formula": "V2Rh3Pd3", "space_group": "Pmmm", "property": "orbital make-up of the electronic states", "method": {"name": "r²SCAN, with Löwdin's projections of the states", "program": "our DFT code", "known_error": "In our tests on 61 crystals, our DFT code and VASP agreed within 0.05 eV on a centre and 1 point on a share nine times in ten, but another choice of orbitals often changes a share by 10 to 60% of itself, and typically moves a centre by 0.1 eV, or by 0.3 for an early metal's d and 0.7 for a metal's p."}, "notes": ["Our DFT code projects the states on free atoms' orbitals, made orthogonal by Löwdin's method, and our own script averages over energy, so counts and shares are approximate.", "A shell's centre is the mean energy of the middle 80% of its filled states, over all its element's atoms, and its marks are the means around their 10% and 90% points. Its count includes its share of the bonds, so a formally empty shell has one too.", "Energies are from the Fermi level, and states are counted down to −12 eV, or −17 for V 3d. A shell may have gaps between its marks, so its centre is a mean and needn't be a level. Weight in a distant band can pull a mark far out, and the centre too.", "Densities of states are of both spins, and are converged to about 5%, except beside narrow peaks and in dips. Those at the Fermi level are averaged over about 0.1 eV, so beside a steep edge they take in its tail.", "The rest of the states lies in shells that aren't named, such as most elements' outer s, or in no orbital, as between the atoms. Most metals' empty p shells aren't projected on, so their neighbours' counts and shares take in part of that weight.", "The remaining notes are on the crystal's structure and ground state.", "r²SCAN can give a metal moments that are too large, or that the real one lacks, and can choose the wrong order."], "structure": {"cell": {"a": 3.827, "b": 3.895, "c": 7.508}, "sites": [["V", "2q", 0, 0, 0.2446], ["Rh", "1b", 0.5, 0, 0], ["Rh", "1d", 0.5, 0, 0.5], ["Rh", "1e", 0, 0.5, 0], ["Pd", "1g", 0, 0.5, 0.5], ["Pd", "2t", 0.5, 0.5, 0.2484]], "relaxed_in": "r²SCAN", "starting_structure": "a calculated one from the Alexandria database"}, "values": {"filled_shells": {"V 3d": {"electrons_per_atom": 3.7, "centre_eV": -2.24, "lower_mark_eV": -5.0, "upper_mark_eV": -0.3}, "Rh 4d": {"electrons_per_atom": 8.2, "centre_eV": -2.9, "lower_mark_eV": -5.2, "upper_mark_eV": -0.8}, "Pd 4d": {"electrons_per_atom": 9.2, "centre_eV": -3.6, "lower_mark_eV": -5.4, "upper_mark_eV": -1.3}}, "states_at_the_fermi_level_per_eV_per_atom": 0.93, "mean_states_per_eV_per_atom_in_ranges_from_the_fermi_level": {"−1.5 to 0 eV": 1.02, "−0.3 to 0 eV": 1.02, "0 to 0.3 eV": 0.85, "0 to 1.5 eV": 1.16}, "shares_at_the_fermi_level_percent": {"V 3d": 40, "Rh 4d": 32, "Pd 4d": 22, "the rest": 7}, "states_at_the_fermi_level_per_eV_per_atom_of_its_element": {"V 3d": 1.48, "Rh 4d": 0.78, "Pd 4d": 0.54}}, "ground_state": {"method": "r²SCAN", "program": "our DFT code", "energy_above_hull_meV_per_atom": 76, "magnetic_order": "ferrimagnetic"}, "notes_on_the_results": {"notes": ["Within 1.5 eV of the Fermi level the density of states, per eV and atom and averaged over about 0.1 eV, is highest (2.03) at +1.10 eV. Within 1.5 eV of the Fermi level it is lowest (0.84) at +0.15 eV."]}, "run_times": {"this_property": ["Our DFT code, r²SCAN single point with density of states (8 atoms, 405 k-points, 2,601-point k-mesh for the density of states, spin-polarised): 50 s on 16 vCPUs (AMD EPYC)."]}}